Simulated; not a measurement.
{"formula": "KLiPuBr5", "space_group": "C2/c", "property": "relaxed structure and formation energy", "method": {"name": "r²SCAN+rVV10", "program": "dft", "known_error": "On compounds of Pa to Cm in our tests, with or without rVV10, it missed over 50 measured formation enthalpies by 0.07 to 0.08 eV per atom and 147 volumes by 2.2% on average."}, "notes": ["A learned potential took the relaxation's first steps, and DFT finished it. No distortion of lower symmetry was looked for, except any that an order of spins or orbitals brings, so the crystal may be unstable against one.", "The values with spin–orbit coupling rest on a further run, with no atom moved and the spins started along c. All the others leave it out. With Pa to Cm we haven't tested the coupling's effect on the formation energy against measurement, and it can differ much between functionals and between programs.", "The hull is built from a list of measured and predicted phases of these elements, in the same method. Most of those were relaxed by a learned potential and then loosely by DFT, which in a few left the potential's cell as it was.", "In our tests the cohesive energies of Th to Cm missed by up to 1 eV per atom.", "The density takes Pu's mass number as 244.", "A label such as Br1 counts that element's sites, in the structure's order.", "The formation energy is relative to bcc K, bcc Li, distorted δ-Pu (not its usual form, antiferromagnetic in r²SCAN+rVV10, unlike the real metal) and solid Br₂.", "Our list of phases has no other structure of this formula, so none was compared.", "A partly filled 5f shell has several states in r²SCAN, and a calculation can end in one that is up to 0.1 eV per atom above the lowest, with another gap and another ranking of the magnetic orders.", "The moments on plutonium are the spins alone, without the orbital moment, which opposes the spin and is usually as large or larger. The real moments on plutonium, and their order, may be quite different, or they may vanish. With five 5f electrons plutonium's real moment is about 1 μB at most, and with six it is zero, so a larger spin here doesn't mean a larger real moment.", "Plutonium has no stable isotope, so this crystal is radioactive.", "With spin–orbit coupling a gap in r²SCAN+rVV10 is usually too narrow, so it needn't be nearer the real one than the gap without.", "r²SCAN+rVV10 can choose the wrong magnetic order, or give one to a crystal that really has none."], "caution": "Some of these results are doubtful; see the notes after them.", "values": {"formation_energy_eV_per_atom": -1.865, "energy_above_hull_meV_per_atom": 59, "cohesive_energy_eV_per_atom": 3.57, "band_gap_eV": 1.03, "gap_is_direct": true, "least_direct_gap_eV": 1.03, "density_g_per_cm3": 4.24, "volume_Å3_per_atom": 33.79, "magnetic_order": "ferromagnetic", "kind_of_order_is_decided_in_this_method": false, "net_moment_μB_per_formula_unit": 5.0, "formation_energy_with_spin_orbit_eV_per_atom": -1.849, "band_gap_with_spin_orbit_eV": 0.9, "dimensions_of_bonding": 3, "is_polar": false, "nearest_neighbours_Å": {"Li–Br": 2.48, "Pu–Br": 2.86, "K–Br": 3.22}, "neighbours": {"K": "9 Br (5 at 3.22 to 3.31 and 4 at 4.07 to 4.15 Å) and 1 Li at 4.02 Å", "Li": "4 Br (2 at 2.48 and 2 at 2.56 Å) [LiBr₄ tetrahedron, angles 101 to 117°]", "Pu": "6 Br (2 at 2.86, 2 at 2.87 and 2 at 2.88 Å) [PuBr₆ octahedron, angles 82 to 98°]", "Br1": "2 Pu at 2.88 Å (126° apart) and 1 K at 3.28 Å", "Br2": "1 Li at 2.48 Å, 1 Pu at 2.86 Å and 1 K at 3.22 Å", "Br3": "1 Li at 2.56 Å, 1 Pu at 2.87 Å and 2 K at 3.31 and 4.07 Å"}, "lowest_mixture_of_other_formulas": [{"formula": "K2PuBr5", "space_group": "Pnma", "share_of_atoms": 0.5, "formation_energy_eV_per_atom": -2.012, "structure_is_by_analogy": true}, {"formula": "LiBr", "space_group": "Fm-3m", "share_of_atoms": 0.25, "formation_energy_eV_per_atom": -1.736, "structure_is_from": "the Materials Project"}, {"formula": "PuBr3", "space_group": "C2/m", "share_of_atoms": 0.25, "formation_energy_eV_per_atom": -1.936, "structure_is_from": "the Materials Project"}], "energy_above_that_mixture_meV_per_atom": 59}, "structure": {"cell": {"a": 9.038, "b": 12.521, "c": 10.267, "beta": 111.47}, "sites": [["K", "4e", 0, 0.3668, 0.25], ["Li", "4e", 0, 0.6879, 0.25], ["Pu", "4a", 0, 0, 0], ["Br", "4e", 0, 0.1045, 0.25], ["Br", "8f", 0.1308, 0.1996, 0.624], ["Br", "8f", 0.1817, 0.4289, 0.9489]], "relaxed_in": "r²SCAN+rVV10", "before_relaxation": {"source": "a calculated one from the Alexandria database", "space_group": "C2/c", "cell": {"a": 9.364, "b": 12.757, "c": 10.673, "beta": 113.35}, "sites": [["K", "4e", 0, 0.3548, 0.25], ["Li", "4e", 0, 0.6913, 0.25], ["Pu", "4a", 0, 0, 0], ["Br", "4e", 0, 0.0888, 0.25], ["Br", "8f", 0.121, 0.2004, 0.6176], ["Br", "8f", 0.1849, 0.4341, 0.9324]]}}, "notes_on_the_results": {"notes": ["Through its 4 Br, Li shares corners with 4 Pu. Through its 6 Br, Pu shares corners with 4 Li and 2 Pu (Pu–Br–Pu 126°). That count leaves out K.", "The magnetic order is undecided, since the lowest states are too close to rank with confidence.", "The band gap is direct, at the zone-boundary point k = (0, 1, 0). Both edges of the gap belong to the majority spin. r²SCAN puts the filled 5f levels of plutonium too high and the empty ones too low, so the real gap may be much wider than r²SCAN's, as it was by 1.5 to 2 eV in our tests of three dioxides. Here k is in the reciprocal axes of the conventional cell."]}, "run_times": {"relaxation_and_ground_state": ["The learned potential PET-OMat, first guess at the structure, which DFT may not use (16 atoms): 12 s on 4 vCPUs (AMD EPYC).", "r²SCAN+rVV10 single point, 15 runs (spin-polarised): from 18 s (16 atoms, 24 k-points, light settings) to 4.4 min (16 atoms, 3×3×3 k-mesh, light settings) on 16 vCPUs, summing to 25 min.", "r²SCAN+rVV10 relaxation (16 atoms, 3×3×3 k-mesh, spin-polarised, 12 steps): 9.4 min on 16 vCPUs (Intel Xeon).", "r²SCAN+rVV10 single point, with its SCF unconverged (32 atoms, 12 k-points, spin-polarised, light settings): 4.3 min on 16 vCPUs (Intel Xeon).", "r²SCAN+rVV10 single point with band energies, 3 runs (16 atoms, spin-polarised): from 69 s (12 k-points, bands at 11 k-points) to 3.2 min (96 k-points, bands at 51 k-points) on 16 vCPUs (Intel Xeon), summing to 6.5 min.", "r²SCAN+rVV10+SOC single point with band energies, 2 runs (16 atoms, 12 k-points): 5.1 min (bands at 11 k-points) and 11 min (with a search for the band edges over many further k-points) on 16 vCPUs.", "Together these used 16 vCPU-hours."]}}